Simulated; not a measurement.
{"property": "migration barrier of a dopant or an impurity", "host": "HfO2", "host_structure": "monoclinic", "guest": "W", "defect": "interstitial W", "charge": 2, "unpaired_electrons": 0, "choice_of_charge": "A rough first look in r²SCAN tried the charges +6, +5, +4, +3 and +2. This one was taken as the lowest of those over part of the gap. It needn't be the stable one at a given Fermi level.", "definition": "The highest point of the lowest path that was found on which the guest can travel without end in at least one direction, counted from the defect's lowest form (a form is a relaxed local minimum), at a fixed charge and spin. As for diffusion in equilibrium, the path needn't pass through that form, though a guest that starts there has to get out of it first. The guest may take a host atom's site while that atom stays beside it (within 3.3 Å for the lowest form, unless the path has a lower one, and about 4.7 Å on the way, or 0.3 Å more in the larger cell). It leaves out the energy to form the defect, and any trapping at others.", "method": "Plane-wave PAW DFT in our DFT code, on the host's r²SCAN lattice, with the supercell fixed and all atoms free. Forms were relaxed from many starts and joined by climbing-image elastic bands, in r²SCAN at 420 eV, in 96 sites with one mean-value k-point. The search then went on from its low forms and hops in 240 sites with the Γ point. In all it took 331 relaxations and 246 bands in r²SCAN. r²SCAN's barrier is from single points on the deciding structures, at 520 eV with one mean-value k-point. This spin's search had no spin polarisation, but single points showed that the saddle that is highest as a closed shell is lower once opposite spins may part. So the path's hops were relaxed again with spin polarisation and no net moment (broken symmetry), from the highest down, until the one that sets the barrier had been. Each kept its ends fixed, and began from the triplet's moments with those on one side reversed. Such a state mixes the singlet with higher spins, and the barrier has no spin projection. The HSE06 runs that are listed aren't used. A charged cell has a uniform background, and no correction, which would nearly cancel in a barrier. There is no zero-point, thermal, spin–orbit or added dispersion term.", "known_errors": "Against measured barriers of interstitials, r²SCAN missed 13 in covalent semiconductors, mostly silicon, by 0.11 eV on average (at worst 0.75 too low); 5 of H, Li and He in TiO₂, SnO₂ and In₂O₃ by 0.42 eV on average (at worst 1.15 too low); and 10 loosely measured ones, most in nitrides, by 0.43 eV on average (at worst 1.15 too low). HSE06 did about as well. None was of a halogen or in HfO₂, ZrO₂ or Al₂O₃, and a measured barrier can include trapping or be along a harder direction. The search can miss a lower form or path. A second one, with other random starts and twice the effort, moved 3 of 97 barriers by over 0.1 eV. VASP, on the same structures, came within 0.02 eV of 18 r²SCAN barriers of closed-shell defects in hosts with a gap, on average, and 0.11 at worst. None of those checks was of a broken-symmetry barrier, which needn't be nearer the truth than the closed shell's.", "doubts": ["Some of these results are doubtful; see the notes after them."], "migration_barrier_eV": {"r2SCAN": 2.92, "HSE06": null}, "r2SCAN_barrier_is_for_travel": "at least along [1 0 1], and perhaps in more directions, which were calculated only with closed shells", "why_null": {"HSE06": "HSE06 was run only as a closed shell, which in r²SCAN isn't the lowest electronic state at one or more of this path's saddles."}, "directions": null, "path": {"about": "Structures and energies here are r²SCAN's as relaxed, before the final single points, and energies count from form A. A letter stands for all of a form's copies by symmetry, and a hop may be taken either way. Up to five of the lowest forms are listed, with those on the path. Other atoms than those named may lie well off their sites. A hop with an expectation of S² was relaxed with spin polarisation, but for its ends, which keep the closed shell's structures, so that their energies are upper bounds. The forms and any other hops are closed shells. Apart from form A they may be too high for that reason, and so can't be ranked against the spin-polarised hops. Those that are likeliest to be are null. The record's other entries that were calculated only with closed shells, such as its directions, are null.", "forms": {"A": {"r2SCAN_energy_eV": 0.0, "is": "W between the sites. Nearest to the guest are 7 O at 2.05 to 2.32 Å and 1 Hf at 2.55 Å."}, "B": {"r2SCAN_energy_eV": 0.16, "is": "W between the sites. Nearest to the guest are 7 O at 2.05 to 2.27 Å."}, "C": {"r2SCAN_energy_eV": 0.24, "is": "W between the sites. Nearest to the guest are 4 O at 2.03 to 2.07 Å and 2 O at 2.33 Å."}, "D": {"r2SCAN_energy_eV": 1.66, "is": "W 0.8 Å from a site of Hf, with a displaced Hf atom 2.5 Å from it. Nearest to the guest are 4 O at 1.88 to 2.19 Å."}, "E": {"r2SCAN_energy_eV": null, "is": "W on a site of Hf, with a displaced Hf atom 2.5 Å from it. Nearest to the guest are 7 O at 2.03 to 2.26 Å and 1 Hf at 2.48 Å."}, "F": {"r2SCAN_energy_eV": 2.11, "is": "W between the sites, with a displaced Hf atom 2.7 Å from it. Nearest to the guest are 3 O at 1.87 to 2.01 Å and 2 O at 2.22 to 2.30 Å."}}, "hops": [{"hop": 1, "between": ["A", "C"], "largest_moves": "W by 0.9 Å", "r2SCAN_energies_along_it_eV": [0.0, 0.15, 0.3, 0.37, 0.24]}, {"hop": 2, "between": ["F", "A"], "largest_moves": "W by 1.9 Å and Hf by 1.4 Å", "r2SCAN_energies_along_it_eV": null}, {"hop": 3, "between": ["F", "D"], "largest_moves": "W by 0.9 Å", "r2SCAN_energies_along_it_eV": [2.11, 2.24, 2.07, 1.78, 1.66]}, {"hop": 4, "between": ["B", "D"], "largest_moves": "W by 2.5 Å and Hf by 1.8 Å", "r2SCAN_energies_along_it_eV": [0.16, 1.46, 2.01, 2.91, 2.55, 2.28, 1.66], "is_the_highest": true, "its_moments_or_occupations_change_on_the_way": true, "expectation_of_S_squared_at_its_saddle": 0.93}, {"hop": 5, "between": ["B", "A"], "largest_moves": "W by 0.7 Å", "r2SCAN_energies_along_it_eV": [0.16, 0.27, 0.46, 0.19, 0.0]}], "a_sequence_of_hops_that_repeats": [1, 1, 2, 3, 4, 5], "at_the_highest_saddle": "Nearest to the guest are 4 O at 1.94 to 2.09 Å and 1 O at 2.36 Å."}, "other_spins_with_energies_over_this_lowest_form": [{"unpaired_electrons": 2, "lowest_form_eV": {"r2SCAN": 0.19}, "top_of_its_path_eV": {"r2SCAN": 2.65}}], "r2SCAN_as_relaxed_by_sites_in_the_supercell_eV": {"240": 2.91}, "structures": {"about": "The cells are the host's r²SCAN ones. The atoms are those within 4.5 Å of the guest, in Å from it, as r²SCAN relaxed them. The saddle needn't lie beside the lowest form.", "space_group": "P2_1/c (14)", "conventional_cell_ang": [[5.114, 0.0, 0.0], [0.0, 5.182, 0.0], [-0.871, 0.0, 5.223]], "supercell_ang": [[-3.373, 10.363, -10.446], [3.373, 10.363, 10.446], [14.471, 0.0, 5.223]], "lowest_form": ["W 0.00 0.00 0.00", "O -0.83 1.22 1.42", "O 1.55 -1.21 -0.69", "O -1.29 -1.63 0.47", "O -0.37 1.77 -1.17", "O 0.88 -0.95 1.73", "O -0.69 -0.66 -2.02", "O 1.87 1.31 -0.38", "Hf 1.10 0.41 -2.26", "Hf -2.54 0.01 1.11", "Hf 0.50 2.71 0.65", "Hf 0.49 -2.78 0.61", "Hf 2.75 -0.05 1.05", "O 1.58 1.57 2.27", "Hf 0.03 0.44 3.30", "Hf -2.01 -2.22 -1.52", "O -3.13 1.47 -0.32", "O -1.71 -0.63 2.99", "O -0.28 -3.32 -1.25", "O -3.57 -1.07 -0.56", "Hf -2.02 2.99 -1.52", "O -1.23 3.71 0.33", "O 2.07 -1.14 -3.28", "O 0.17 1.10 -3.93", "O 3.88 -1.55 0.33", "Hf 3.18 -2.22 -1.59", "O -2.62 1.51 -2.94", "O 2.61 1.60 -3.05", "O 2.08 -3.81 -0.36", "O 1.56 4.09 -0.58", "Hf -1.57 0.01 -4.16", "O -0.68 -4.22 1.35", "O -3.54 1.53 2.29"], "highest_saddle": ["W 0.00 0.00 0.00", "O -0.53 -1.39 1.24", "O 0.20 -1.20 -1.54", "O 0.17 1.40 1.39", "O 0.73 1.38 -1.38", "O -2.09 0.97 0.53", "Hf 2.42 0.11 -0.98", "Hf -0.97 2.58 -0.33", "Hf -1.46 0.31 2.51", "Hf -0.96 -2.90 -0.28", "Hf -0.55 0.32 -3.01", "O -2.59 -1.64 -0.55", "O 2.06 -0.80 2.21", "O 2.52 -1.82 -0.56", "O -1.65 1.85 -2.22", "O 3.22 1.02 0.50", "Hf 0.92 -2.28 2.78", "Hf -3.82 -0.15 0.18", "O -3.14 -0.74 2.13", "Hf 1.76 -2.47 -2.50", "O -2.20 -0.80 -3.19", "O -0.70 -1.17 3.80", "O 0.25 -3.80 1.34", "O -0.25 3.93 1.13", "Hf 0.88 2.89 2.79", "O 0.68 -3.87 -1.29", "O 2.84 -0.70 -2.98", "O -0.23 1.35 4.01", "Hf 1.74 2.97 -2.50", "O 0.18 4.02 -1.49", "O 1.10 1.44 -3.91", "O 0.64 -1.29 -4.10", "O 3.41 1.72 -2.10", "O -1.65 -3.42 -2.17", "O 2.51 3.54 -0.57", "O 2.60 1.82 3.05", "O -2.55 1.84 3.11", "Hf 3.72 0.25 2.38", "O -2.69 3.52 -0.54"]}, "notes_on_the_results": {"doubts": ["The path was chosen, and its forms were relaxed, as closed shells. Only its highest hops were then relaxed with spin polarisation, so another path could be lower.", "At the saddle of hop 4 the triplet is lower still, by 0.07 eV, so the defect may change its spin there.", "If the spin changes on the way, to 2 unpaired electrons, the barrier in r²SCAN could be as low as 2.65 eV. The crossing between the spins wasn't calculated."]}, "warnings_in_any_run_including_those_set_aside": {"cutoff_below_recommended": "The cutoff of 420 eV is below the recommended 500 eV.", "changed_orbitals": "An atom's p, d or f electrons moved to other orbitals or atoms between two SCF runs.", "neb_end_point": "The last end point is at least 1.737 eV higher than another geometry on the same side of the energy maximum, so the barrier from this end point is underestimated.", "neb_electronic_states": "The barrier may be based on energies from two different electronic states.", "barrier_in_doubt": "The barrier may be inaccurate.", "changed_spin": "The magnetic moment of an atom or the cell changed by 0.7 Bohr magnetons between two SCF runs.", "excitonic_instability": "At image 2: This calculation may have missed a lower-energy state that has a band gap or unpaired electrons.", "lost_moment": "An atom or the cell lost its initial magnetic moment."}, "run_times": ["a first look at one charge, with several r²SCAN relaxations side by side, in our DFT code (97 atoms): 817 s on 16 vCPUs (AMD EPYC).", "a stretch of the search, which is many r²SCAN relaxations and elastic bands, in our DFT code, 21 runs (97 to 241 atoms): 1,119 to 8,037 s each on 16 vCPUs (AMD EPYC).", "r²SCAN single point, in our DFT code, 7 runs (97 atoms): 19 to 42 s each on 16 vCPUs (AMD EPYC).", "r²SCAN single point, at the higher cutoff and on the finer mesh, in our DFT code, 9 runs (241 atoms): 140 to 319 s each on 16 vCPUs (AMD EPYC, Intel Xeon).", "relaxations in r²SCAN and then in HSE06, in our DFT code, 3 runs (97 atoms): 161 to 353 s each on 16 vCPUs (AMD EPYC).", "elastic bands in r²SCAN and then in HSE06, with their ends' relaxations, in our DFT code, 6 runs (97 atoms): 1,786 to 3,880 s each on 16 vCPUs (AMD EPYC).", "HSE06 single point, in our DFT code, 2 runs (97 atoms): 147 to 308 s each on 16 vCPUs (AMD EPYC).", "r²SCAN single points that test a closed shell against spin-polarised states, in our DFT code (241 atoms): 467 s on 16 vCPUs (AMD EPYC).", "r²SCAN elastic band with opposite spins free to part, with its single points, in our DFT code (241 atoms): 2,938 s on 16 vCPUs (Intel Xeon).", "r²SCAN and HSE06 single points that test a closed shell against spin-polarised states, in our DFT code, 2 runs (97 atoms): 745 to 1,025 s each on 16 vCPUs (AMD EPYC).", "elastic bands in r²SCAN and then in HSE06, with their ends' relaxations, in our DFT code (97 atoms): 3,095 s on 32 vCPUs (AMD EPYC)."]}